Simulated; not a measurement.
{"material": "amorphous Al₅₄La₄₆ oxynitride with 14% N", "nominal_atomic_percent": {"Al": 22.48, "La": 19.15, "N": 8.17, "O": 50.19}, "how_its_cells_were_made": "The learned potential PET-MAD-S 1.6 cooled 6 melts of about 102 atoms (starting temperature 3700 to 4000 K) at 81 to 88 K/ps, with its pressure corrected to DFT's, to 45% of their starting temperature, and then to 300 K in a few ps. VASP, in r²SCAN+rVV10 without spin, then relaxed each glass's atoms and volume at 0 K. Springs kept the hot anions from pairing. So fast a quench leaves more disorder than a real glass has, and the composition may really crystallise or unmix.", "cell": "Number 5 of 6. One cell's values scatter about the glass's.", "atoms_in_the_cell": {"Al": 23, "La": 19, "N": 8, "O": 51}, "structure": {"method": "A learned potential's quench, last relaxed in r²SCAN+rVV10 by our DFT code.", "cubic_cell_side_angstrom": 11.204, "positions_angstrom": {"Al": [[2.45, 0.61, 4.57], [1.26, 11.12, 7.16], [7.86, 3.53, 3.05], [0.75, 5.71, 8.36], [6.87, 3.02, 8.4], [9.93, 10.58, 10.91], [1.66, 11.18, 10.38], [10.76, 7.5, 10.43], [10.08, 8.52, 1.94], [7.58, 7.15, 6.33], [4.84, 6.7, 4.93], [2.78, 5.63, 5.99], [5.39, 8.74, 10.59], [6.19, 9.25, 7.87], [7.68, 6.4, 3.62], [8.36, 4.75, 10.92], [8.84, 6.32, 8.58], [7.35, 0.78, 6.92], [7.82, 7.23, 0.41], [6.9, 0.28, 10.07], [5.48, 8.32, 2.57], [1.61, 3.15, 7.15], [7.45, 10.18, 1.42]], "La": [[9.45, 1.95, 0.97], [10.02, 2.8, 8.7], [4.17, 0.72, 8.39], [2.54, 7.32, 0.42], [9.99, 1.75, 5.32], [5.31, 4.61, 1.46], [8.51, 9.56, 4.27], [4.9, 10.3, 5.1], [9.59, 9.88, 7.87], [5.34, 5.84, 8.99], [5.16, 3.25, 5.52], [4.27, 0.37, 1.13], [10.35, 5.58, 5.68], [2.11, 3.54, 3.4], [2.57, 8.33, 8.08], [1.42, 8.59, 4.94], [2.16, 3.47, 11.03], [0.76, 11.14, 2.1], [10.76, 5.21, 1.81]], "N": [[1.29, 6.44, 6.66], [1.1, 6.95, 9.65], [2.52, 10.5, 5.82], [9.13, 6.54, 10.45], [6.55, 9.78, 3.01], [9.35, 10.17, 1.46], [8.14, 2.38, 7.2], [0.08, 0.62, 11.03]], "O": [[5.38, 3.75, 7.81], [7.14, 10.73, 8.22], [8.48, 11.12, 5.85], [10.21, 5.27, 8.14], [0.46, 5.22, 3.91], [1.35, 4.03, 8.69], [6.78, 5.85, 11.16], [7.07, 8.8, 0.32], [4.11, 6.69, 6.61], [1.84, 5.25, 1.43], [5.72, 0.97, 6.3], [8.76, 7.29, 2.06], [2.14, 1.53, 7.4], [0.41, 2.85, 1.86], [6.37, 8.1, 9.15], [1.89, 10.5, 8.77], [6.51, 6.22, 5.1], [3.66, 2.77, 1.56], [6.25, 6.71, 2.57], [8.67, 7.32, 4.83], [11.2, 3.37, 6.42], [8.73, 0.36, 10.07], [6.17, 1.72, 9.39], [4.57, 9.73, 7.48], [2.97, 1.22, 10.46], [3.67, 5.48, 4.37], [10.29, 9.15, 9.99], [0.36, 9.42, 6.73], [6.85, 0.47, 0.71], [2.82, 3.92, 6.19], [7.86, 3.96, 9.47], [3.97, 5.0, 10.79], [5.3, 10.5, 10.21], [9.13, 7.63, 7.38], [6.8, 8.76, 6.27], [3.64, 1.86, 4.51], [8.7, 4.93, 3.68], [10.01, 3.87, 10.97], [10.83, 0.68, 7.37], [0.04, 7.65, 0.97], [2.92, 10.89, 3.08], [4.4, 8.16, 4.04], [8.83, 2.09, 3.26], [7.89, 3.89, 1.28], [10.92, 9.05, 3.42], [7.38, 5.94, 7.64], [0.85, 1.23, 4.19], [4.6, 8.52, 1.07], [6.19, 3.57, 3.45], [2.21, 10.12, 0.5], [3.97, 7.82, 9.84]]}}, "density": {"method": "The volume that VASP's r²SCAN+rVV10 gave after the learned potential's quench.", "known_error": "It was 4% from the measured density (root mean square) in 45 oxide glasses and dense films.", "g_per_cm3": 4.94}, "thermal_conductivity": {"method": "Calculated by the harmonic theory of Allen and Feldman, in r²SCAN+rVV10 without spin, by our plane-wave PAW DFT code. That relaxed the cell's atoms again at its volume, to 0.003 eV/Å, and found its force constants by perturbation theory, at 500 eV and Γ. They were interpolated to 4×4×4 wavevectors, with the long-ranged forces of the Born charges. A mode's diffusivity sums its couplings to the others by the heat flux, and we gave that sum's delta function a Gaussian's standard deviation of 1.1 meV, which is four spacings of the lower half of the modes. The modes have Bose–Einstein statistics, and the structure is frozen at every temperature. Anharmonicity, the long free paths of sound waves, any electrons' heat and a film's interfaces are left out.", "known_error": "It usually reads low, and it failed its check on films. For about 55 bulk oxide glasses at room temperature, it gave a median 0.8 of the measured value, and 0.65 to 1.1 for eight in ten. About a quarter of those were measured as diffusivities, which we multiplied by our own heat capacities. For 19 oxide and nitride films the median was 0.8 too, but that range was 0.5 to 1.6, and it predicted the changes between one laboratory's films no better than assuming none. In–Zn and In–Ga–Zn oxides read 0.45 to 0.75, and no oxide of Hf or Zr could be checked. Other temperatures are nearly unchecked, and the cold values can be much lower still, as Si₃N₄'s was at 100 K.", "cautions": ["Some of these results are doubtful; see the notes after them."], "at_300_k_w_per_m_k": 0.796, "along_x_y_and_z_at_300_k_w_per_m_k": [0.723, 0.774, 0.892], "by_temperature_w_per_m_k": {"100 K": 0.382, "150 K": 0.539, "200 K": 0.655, "250 K": 0.737, "300 K": 0.796, "400 K": 0.87, "500 K": 0.912, "600 K": 0.937}, "notes_on_the_results": {"cautions": ["In this cell, some interpolated modes away from Γ are imaginary, and are left out."]}}, "dielectric_response": {"method": "Perturbation theory in r²SCAN+rVV10 by our DFT code, on a shifted 2×2×2 mesh, with the ions' part from the harmonic modes at Γ. One soft mode can dominate that part in a cell.", "known_error": "These weren't themselves checked against measurements. In 356 oxide cells both constants were a median 2% above those of a method in VASP, whose static constant erred by about 25% against measured oxides. That one was 1.6 to 1.8 times too high for five of nine films with much La or Zr, and only 0.4 to 0.6 of the four highest measured constants, those of Nb₂O₅, SrTa₂O₆, LaLuO₃ and a bismuth borate.", "electronic_dielectric_constant": 3.86, "static_dielectric_constant": 17.9, "mean_born_charges_e": {"Al": 2.63, "La": 3.99, "N": -2.58, "O": -2.27}}, "run_times": ["r²SCAN+rVV10 relaxation, perturbation theory with a field and Allen–Feldman sums in our DFT code (101 atoms): 635 s on 16 vCPUs (AMD EPYC)."]}